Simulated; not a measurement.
{"material": "ScCu2In", "space_group": "Fm-3m (225)", "method": "Plane-wave PAW DFT in our DFT code, on a perfect, fully ordered crystal, which may really be disordered, or stable only at another pressure or temperature. The main method, r²SCAN, relaxed it at 0 K within its space group, and searched its primitive cell for a lower electronic or magnetic state. Its Fermi surface is in r²SCAN, PBEsol, LAK (the meta-GGA of Lebeda, Aschebrock and Kümmel), HSE06 and r²SCAN with spin–orbit coupling, all from that structure and any moments, with no further search. Spin–orbit coupling is left out unless it's named. The interpolated bands were cut into sheets at a row of energies, for a thermal mean at 295 K, and Chambers's formula was summed over the electrons' semiclassical orbits on them, without magnetic breakdown. Except in any section on phonons, the scattering isn't calculated. Every state is assumed to have either the same mean free path λ or the same relaxation time, whose size then cancels from the weak-field Hall coefficient.", "definitions": "The Hall tensor R is that of E = (R B) × J, and is negative for electrons. Its mean is a third of its trace. The Hall density is 1/|eR|, from that mean, and counts the carriers only for a single round pocket. ρλ is the resistivity times an equal path, and its mean is that of the mean conductivity. The Hall mobility is the size of the mean R over the mean resistivity, so in an anisotropic metal it mixes directions. It's left out where the anisotropy is extreme, or puts it above the mobility for every choice of axes. The ballistic conductance is per area of the named plane. x lies along a, y in the plane of a and b, and z at right angles to both.", "tests": "Our tests, as shares of a Hall tensor's largest component (or of 0.5e-10 m³/C, if that is more), for assumed scattering: in the main method, finer meshes and sheets moved about 4,000 metals' tensors at 0 K by a median 0.3%, about one in 100 by over 10%, and the worst by 56%. Our own sum over the triangles stands in for the orbits where the usual sheets failed, where ρλ differs over tenfold between directions, or where the tensors at 0 and 295 K lie very far apart. In PBEsol, VASP with BoltzTraP2 repeated 131 cells of up to 8 atoms within a median 2.5% for equal paths and 5% for equal times, though a tenth were over about 20% off, and the worst 73%. The finer settings moved the mean transverse magnetoresistance at 100 T nm by a median 0.3% of itself and up to 20%, where it's over 0.001%. HSE06's k-mesh is twice as coarse as the others', and neither it nor the phonons' meshes were tested.", "lab_check": "Our Hall coefficients missed their lab check, which was fixed beforehand for equal paths. In 15 nonmagnetic compounds at room temperature, two of them silicides and none an aluminide, the main method's differed from the measured ones by a median 59%, with one sign wrong, and 5 of 14 elements' signs were wrong too. For equal times the compounds' differed by 57%, with no sign wrong. With the phonons' own scattering they differed by 39%, with no sign wrong, in the 14 that gave a value. Most of the measurements are of films or were read off figures, and three doubtful ones were left out. Other studies of three of our worst misses, which we looked for only afterwards, differ from those used by up to tenfold and lie nearer to ours, so these figures may overstate our errors up to twofold.", "series": ["Crystals in Fm-3m with 2 Cu, 1 In and 1 X in the primitive cell: Hall coefficients", "Crystals in Fm-3m with 1 In, 1 Sc and 2 X in the primitive cell: Hall coefficients", "Crystals in Fm-3m with 2 Cu, 1 Sc and 1 X in the primitive cell: Hall coefficients"], "doubts": ["Some of these results are doubtful; see the notes after them."], "with_the_phonons'_scattering": {"method": "The linearised Boltzmann equation was solved at 295 K, at each functional's own 0 K lattice and without spin–orbit coupling, with harmonic phonons and their couplings from density-functional perturbation theory. It leaves out thermal expansion, anharmonicity, defects and all other scattering. The mean free path is ρλ over the resistivity, averaged over three axes.", "doubts": ["Some of these results are doubtful; see the notes after them."], "by_method": {"r²SCAN": {"Hall_coefficient_1e-10_m3_C": 0.176, "resistivity_uohm_cm": 14.1, "mean_free_path_nm": 9.63, "Hall_mobility_cm2_V_s": 1.3, "cell_lengths_A": [6.363, 6.363, 6.363]}, "PBEsol": {"Hall_coefficient_1e-10_m3_C": 0.416, "resistivity_uohm_cm": 14.1, "mean_free_path_nm": 9.37, "Hall_mobility_cm2_V_s": 3.0, "cell_lengths_A": [6.317, 6.317, 6.317]}, "RPBE": {"Hall_coefficient_1e-10_m3_C": 0.221, "resistivity_uohm_cm": 15.7, "mean_free_path_nm": 8.72, "Hall_mobility_cm2_V_s": 1.4, "cell_lengths_A": [6.501, 6.501, 6.501]}}, "the_resistivity's_lab_check": "This method missed its lab check. At room temperature the main method differed from the measured phonon-limited resistivities of 10 compounds by a factor of 1.6 on average (7 too low). Studies of one compound can differ by 70%. It differed from 16 less certain values, most of which include defects' resistance, by a factor of 1.9 on average (15 too low).", "notes_on_the_results": {"doubts": ["In r²SCAN, PBEsol and RPBE the program puts the Hall tensor's numerical error at over 5%."]}}, "Hall_coefficient_at_295_K_for_assumed_scattering_1e-10_m3_C": {"r²SCAN": {"equal_mean_free_paths": 1.63, "equal_relaxation_times": -0.264}, "PBEsol": {"equal_mean_free_paths": 1.61, "equal_relaxation_times": -0.188}, "LAK": {"equal_mean_free_paths": 2.15, "equal_relaxation_times": -0.181}, "HSE06": {"equal_mean_free_paths": 0.519, "equal_relaxation_times": -0.644}, "r²SCAN with spin–orbit coupling": {"equal_mean_free_paths": 1.59, "equal_relaxation_times": -0.278}}, "its_mean_for_equal_paths": {"sign": "All 5 methods with a value have it positive, though they share that assumption.", "range_across_methods_1e-10_m3_C": 1.63, "as_percent_of_their_mean_size": 110.0, "equal_times_give_the_opposite_sign_in": ["r²SCAN", "PBEsol", "LAK", "HSE06", "r²SCAN with spin–orbit coupling"]}, "by_band_in_r²SCAN_for_equal_paths": {"about": "The bands near the Fermi level, upwards in energy, but for those with next to no part. Two that a screw axis sticks together on a face of the zone count as one.", "bands": [{"percent_of_the_conductivity": 0.0, "part_of_the_mean_Hall_coefficient_1e-10_m3_C": 0.031}, {"percent_of_the_conductivity": 57.3, "part_of_the_mean_Hall_coefficient_1e-10_m3_C": 4.32}, {"percent_of_the_conductivity": 42.7, "part_of_the_mean_Hall_coefficient_1e-10_m3_C": -2.72}]}, "magnetoresistance": {"about": "The rise of the resistivity in a field, in % and to no finer than 0.001, for equal paths. It depends only on the field times the path. A mean is over fields and currents along x, y and z. These values have no lab check.", "transverse_mean": {"r²SCAN": {"100 T nm": 1.0, "1000 T nm": 44.0}, "PBEsol": {"100 T nm": 1.0, "1000 T nm": 44.0}, "LAK": {"100 T nm": 0.91, "1000 T nm": 44.0}, "HSE06": {"100 T nm": 1.3, "1000 T nm": 48.0}, "r²SCAN with spin–orbit coupling": {"100 T nm": 1.0, "1000 T nm": 44.0}}, "longitudinal_mean": {"r²SCAN": {"100 T nm": 0.56, "1000 T nm": 9.4}, "PBEsol": {"100 T nm": 0.57, "1000 T nm": 9.8}, "LAK": {"100 T nm": 0.43, "1000 T nm": 7.3}, "HSE06": {"100 T nm": 0.8, "1000 T nm": 13.0}, "r²SCAN with spin–orbit coupling": {"100 T nm": 0.55, "1000 T nm": 9.4}}}, "Fermi_surface": {"r²SCAN": {"rho_lambda_1e-16_ohm_m2": 13.5, "mean_speed_1e5_m_s": 6.81, "ballistic_conductance_1e15_S_m2": {"(001)": 0.532, "(110)": 0.543, "(111)": 0.58}}, "PBEsol": {"rho_lambda_1e-16_ohm_m2": 13.3, "mean_speed_1e5_m_s": 6.47, "ballistic_conductance_1e15_S_m2": {"(001)": 0.542, "(110)": 0.552, "(111)": 0.59}}, "LAK": {"rho_lambda_1e-16_ohm_m2": 14.0, "mean_speed_1e5_m_s": 6.76, "ballistic_conductance_1e15_S_m2": {"(001)": 0.512, "(110)": 0.527, "(111)": 0.561}}, "HSE06": {"rho_lambda_1e-16_ohm_m2": 14.9, "mean_speed_1e5_m_s": 7.84, "ballistic_conductance_1e15_S_m2": {"(001)": 0.482, "(110)": 0.495, "(111)": 0.528}}, "r²SCAN with spin–orbit coupling": {"rho_lambda_1e-16_ohm_m2": 13.6, "mean_speed_1e5_m_s": 6.79, "ballistic_conductance_1e15_S_m2": {"(001)": 0.53, "(110)": 0.541, "(111)": 0.578}}}, "at_0_K": {"Hall_coefficient_1e-10_m3_C": {"r²SCAN": {"equal_mean_free_paths": 1.79, "equal_relaxation_times": -0.135}}, "largest_change_of_a_component_with_finer_meshes_and_sheets_in_r²SCAN": {"equal_mean_free_paths": {"1e-10_m3_C": 0.001, "percent_of_the_largest_component": 0.0}, "equal_relaxation_times": {"1e-10_m3_C": 0.003, "percent_of_the_largest_component": 2.0}}}, "copper_calculated_likewise": {"Hall_coefficient_at_295_K_1e-10_m3_C": {"with_the_phonons'_scattering": {"r²SCAN": -0.399, "PBEsol": -0.389, "RPBE": -0.477}, "equal_mean_free_paths": {"r²SCAN": -0.357, "PBEsol": -0.358, "LAK": -0.35, "HSE06": -0.375}, "equal_relaxation_times": {"r²SCAN": -0.452, "PBEsol": -0.453, "LAK": -0.444, "HSE06": -0.472}}, "transverse_magnetoresistance_at_100_T_nm_percent": {"r²SCAN": 0.027, "PBEsol": 0.027, "LAK": 0.027, "HSE06": 0.028}}, "structure_in_r²SCAN": {"conventional_cell": {"lengths_A": [6.3628, 6.3628, 6.3628], "angles_deg": [90.0, 90.0, 90.0]}, "primitive_vectors_A": [[0.0, 3.1814, 3.1814], [3.1814, 0.0, 3.1814], [3.1814, 3.1814, 0.0]], "fractional_sites": [["Sc", 0.0, 0.0, 0.0], ["Cu", 0.25, 0.25, 0.25], ["Cu", 0.75, 0.75, 0.75], ["In", 0.5, 0.5, 0.5]]}, "notes_on_the_results": {"doubts": ["The mean Hall coefficient's sign depends on the scattering: r²SCAN's for equal paths is the opposite of that for equal times, and so may be wrong.", "In r²SCAN its bands' parts of the mean Hall coefficient for equal paths nearly cancel, so unequal scattering could change even its sign."]}, "run_times": ["r²SCAN relaxation of the crystal, with a search for lower electronic states, in our DFT code (4 atoms): 34 s on 32 vCPUs (Intel Xeon).", "r²SCAN Fermi sheets at 295 K, with their orbits in a magnetic field, in our DFT code (4 atoms): 629 s on 16 vCPUs (Intel Xeon).", "r²SCAN Fermi sheets at 0 K, with their orbits in a magnetic field, in our DFT code, 2 runs (4 atoms): 12 to 72 s each on 16 vCPUs (AMD EPYC, Intel Xeon).", "PBEsol Fermi sheets at 295 K, with their orbits in a magnetic field, in our DFT code (4 atoms): 174 s on 16 vCPUs (Intel Xeon).", "LAK Fermi sheets at 295 K, with their orbits in a magnetic field, in our DFT code (4 atoms): 108 s on 16 vCPUs (Intel Xeon).", "HSE06 Fermi sheets at 295 K, with their orbits in a magnetic field, in our DFT code (4 atoms): 164 s on 16 vCPUs (Intel Xeon).", "r²SCAN with spin–orbit coupling Fermi sheets at 295 K, with their orbits in a magnetic field, in our DFT code (4 atoms): 129 s on 16 vCPUs (Intel Xeon).", "r²SCAN phonons and their Hall coefficient, in our DFT code (4 atoms): 586 s on 32 vCPUs (Intel Xeon).", "PBEsol relaxation of the crystal, with a search for lower electronic states, in our DFT code (4 atoms): 30 s on 32 vCPUs (Intel Xeon).", "PBEsol phonons and their Hall coefficient, in our DFT code (4 atoms): 628 s on 32 vCPUs (Intel Xeon).", "RPBE relaxation of the crystal, with a search for lower electronic states, in our DFT code (4 atoms): 31 s on 32 vCPUs (Intel Xeon).", "RPBE phonons and their Hall coefficient, in our DFT code (4 atoms): 452 s on 32 vCPUs (AMD EPYC)."]}